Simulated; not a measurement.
{"step": "Ru(acac)2(CO)2* → Ru(acac)2(CO)* + CO*", "abbreviations": {"acac": "acetylacetonate, C5H7O2"}, "face": "Ru(0001)", "about": "Part of a network of reactions for the thermal atomic layer deposition of Ru on itself. The slab was cut from the crystal at rev-vdW-DF2's lattice (a = 2.711, c = 4.276 Å), and is 6.4 Å thick, with its lowest 50% of atoms held. In rev-vdW-DF2's tests of this slab with Cl, CO and an adatom, a finer k-mesh than the energies' moved an energy of adsorption by up to 0.01 eV (0.5%), a wider cell (where the site was the same) by 0.01 eV (0.6%), and more held layers by 0.07 eV (3.3%), where the percentages are of those energies' mean size.", "method": "Plane-wave PAW DFT in our DFT code. rev-vdW-DF2 made the structures and vibrations, from starts that learned potentials proposed, and r²SCAN+rVV10, optB88-vdW and RPBE are single points on those structures. optB88-vdW is close kin to rev-vdW-DF2, so their agreement shows little, and RPBE has no dispersion, so it binds large fragments too weakly. A star marks what is adsorbed. Each fragment is alone in its cell on a clean face, where a film that grows is crowded and rough. Energies are electronic, with no zero-point energy unless they say so. The slab is Ru100, with its lowest 50 atoms held, in a cell of 1.59 nm² by 27.5 Å, with a dipole correction. Its k-mesh is 2×2 shifted for structures and 3×3 shifted for energies, which are extrapolated from a Gaussian smearing of 0.2 eV. Each energy had a search for lower electronic states. rev-vdW-DF2's also tested for a magnet, and the other methods have spin only where it found one. Wavenumbers are with the slab held still, so by the reduced mass the stretch of a bond to one of its atoms is too low, by up to about half where that atom is much the lighter. Reactants and products are each at their lowest found, and apart, from runs that aren't among those timed here. For a metal complex that any cycle doses, a whole silane, H2, O2, O3 and N2O, that is only among the forms in which it lands from the gas. Free molecules and solids were relaxed in rev-vdW-DF2 too, in cells and meshes of their own, and each method has one cutoff for them and the slab. Atoms count as bonded within 1.22 times the sum of their covalent radii plus 0.1 Å, and hollows of different stacking aren't told apart.", "search": "The learned potential PET-MAD began 18 scans and 40 guesses with the bonds half made, and refined the lowest, which it also tried at 24 other places. Another learned potential climbed from 32 copies of the lowest tops. DFT tried 4 of the lowest paths, and a lower one may exist. Moves between sites and conformers are taken to be faster than the step. One calculator jumped between all these structures, which is the likely cause of any warning on its trajectory's energy.", "known_errors": ["Against 15 barriers of small molecules on Ru, Rh, Ir and NiAl, derived from measurements (three are those of functionals that match molecular beams, one of them RPBE), the mean absolute error was 0.41 eV (46% of the mean size) in rev-vdW-DF2, 0.50 (55%) in r²SCAN+rVV10, 0.35 (39%) in optB88-vdW and 0.16 (18%) in RPBE. On average rev-vdW-DF2 put the 7 from the gas 0.56 eV (77%) too low, the 5 splittings on the surface 0.29 eV (31%) too low and the 3 recombinations 0.28 eV (22%) too high. In rev-vdW-DF2, 29 differences between them of over 0.2 eV (0.87 on average) were 58% off, and 86% had the right sign. So rev-vdW-DF2 missed our pass mark (0.2 eV and 25%, with differences under 50% off and 85% right in sign). RPBE met it. Trends between faces are barely tested. No measured case had a halogen, a precursor or a large ligand, or was on Mo or a silicide.", "In all 26 whole reactions that were checked against tabulated enthalpies (of metal halides, carbonyls and RuO₄), all four methods put the way from the gaseous precursor to the film too far uphill, by a mean 1.6 to 1.9 eV a molecule (47% to 57% of the mean size). Their spread doesn't show this error, and how it's shared among the steps is unknown.", "A random 162 steps were searched again on PET-MAD alone, about three times as hard and from another seed. In rev-vdW-DF2 its top was over 0.1 eV lower (about 14% of a typical barrier) in 24, and that much higher in 11. Only 10 of the lower ones were converged saddles that lead to the products, and those were at most 0.5 eV lower.", "As a test of the program alone, VASP made r²SCAN+rVV10 single points on the same structures for 1099 steps of smaller fragments without spin. Its barriers differed from our DFT code's by a mean 0.004 eV (0.6% of their mean size), and by at most 0.03."], "outcome": "The top is a saddle that was converged on DFT's forces, with a negative curvature along its mode. DFT relaxations from its two sides gave the structures before and after it. Those could stop at 0.05 eV/Å, so either may be a shelf and no true minimum.", "top_above_the_reactants_eV": {"rev-vdW-DF2": 0.1, "r²SCAN+rVV10": 0.24, "optB88-vdW": 0.02, "RPBE": 0.04, "range": "0.22 eV, of values near zero (0.22 eV without RPBE)"}, "top_above_the_free_molecule_eV": {"rev-vdW-DF2": -2.78, "r²SCAN+rVV10": -3.46, "optB88-vdW": -2.74, "RPBE": 0.56, "range": "4.02 eV, 169% of their mean size (0.72 eV without RPBE)", "signs": "differ, but only by RPBE's"}, "reaction_energy_eV": {"rev-vdW-DF2": -1.41, "r²SCAN+rVV10": -1.51, "optB88-vdW": -1.33, "RPBE": -0.73, "range": "0.78 eV, 63% of their mean size (0.18 eV without RPBE)", "signs": "agree"}, "rates": {"about": "By transition-state theory, at kT/h over the highest in free energy of the top and the two sides, with no tunnelling, diffusion or count of equivalent paths. Where two fragments meet, a constant is per site, and is to be multiplied by both coverages. The adsorbate's atoms vibrate harmonically on a rigid slab, with imaginary modes and those under 50 cm⁻¹ raised to that, which understates the entropy of what is loosely bound.", "°C": [200, 300, 400], "forward": {"rev-vdW-DF2_zero_point_change_to_the_top_eV": 0.04, "rev-vdW-DF2_prefactor_over_the_top_at_300_°C_per_s": "6.7e+12", "log10_rate_constant_per_s": {"rev-vdW-DF2": [11.3, 11.6, 11.8], "r²SCAN+rVV10": [9.8, 10.4, 10.8], "optB88-vdW": [12.2, 12.3, 12.4], "RPBE": [12.0, 12.2, 12.3], "range": [2.4, 1.9, 1.6], "range_without_RPBE": [2.4, 1.9, 1.6]}}, "backward": {"rev-vdW-DF2_zero_point_change_to_the_top_eV": 0.11, "rev-vdW-DF2_prefactor_over_the_top_at_300_°C_per_s": "2.1e+12", "log10_rate_constant_per_s": {"rev-vdW-DF2": [-4.8, -1.9, 0.2], "r²SCAN+rVV10": [-7.4, -4.0, -1.6], "optB88-vdW": [-3.2, -0.5, 1.4], "RPBE": [3.0, 4.6, 5.8], "range": [10.4, 8.6, 7.4], "range_without_RPBE": [4.2, 3.5, 3.0]}}, "from_the_gas": {"about": "Of an ideal gas that is trapped at every collision, and then either leaves or takes this step, on 15 sites a nm².", "collisions_per_site_and_s_at_10_Pa": [4300.0, 3900.0, 3600.0], "log10_chance_per_collision": {"rev-vdW-DF2": [0.0, 0.0, 0.0], "r²SCAN+rVV10": [0.0, 0.0, 0.0], "optB88-vdW": [0.0, 0.0, 0.0], "RPBE": [-14.2, -13.2, -12.5], "range": [14.2, 13.2, 12.5], "range_without_RPBE": [0.0, 0.0, 0.0]}}}, "in_rev-vdW-DF2": {"apart": {"Ru(acac)2(CO)2*": "Ru to 1 Ru; O to 1 Ru (×3); C to 1 Ru (×2); H to 1 Ru; C to 2 Ru", "Ru(acac)2(CO)*": "Ru to 2 Ru; C to 1 Ru (×4); O to 1 Ru (×3); H to 1 Ru", "CO*": "C to 1 Ru"}, "along_the_path": {"before": {"eV_against_the_top_on_the_structures_mesh": -0.02, "parting_Ru1–C32_Å": 2.18, "bonded": "Ru to 1 Ru; C to 1 Ru (×3); O to 1 Ru (×3); C to 2 Ru"}, "top": {"eV_against_the_top_on_the_structures_mesh": 0.0, "parting_Ru1–C32_Å": 2.38, "bonded": "Ru to 2 Ru; C to 1 Ru (×3); O to 1 Ru (×2); C to 2 Ru"}, "after": {"eV_against_the_top_on_the_structures_mesh": -1.1, "parting_Ru1–C32_Å": 4.5, "bonded": "Ru to 3 Ru; C to 1 Ru (×3); O to 2 Ru; O to 1 Ru; C to 3 Ru"}}, "at_the_top": {"bonds_to_the_slab_Å": {"Ru1–Ru(s)": [2.93, 3.02], "C6–Ru(s)": [2.2], "O7–Ru(s)": [2.06], "C8–Ru(s)": [2.27], "C10–Ru(s)": [2.25], "O15–Ru(s)": [2.12], "C32–Ru(s)": [1.9, 2.41]}, "own_bonds_Å": {"C2–C6": 1.52, "Ru1–O7": 2.11, "C6–O7": 1.42, "C6–C8": 1.47, "C8–C10": 1.43, "C10–C11": 1.51, "Ru1–O15": 2.14, "C10–O15": 1.38, "C16–C20": 1.51, "Ru1–O21": 2.05, "C20–O21": 1.29, "C20–C22": 1.4, "C22–C24": 1.41, "C24–C25": 1.5, "Ru1–O29": 2.05, "C24–O29": 1.28, "Ru1–C30": 1.84, "C30–O31": 1.16, "Ru1–C32": 2.38, "C32–O33": 1.21}, "bader_charge_e": -1.1, "bader_charges_e": {"Ru1": 1.19, "C2": 0.03, "C6": 0.36, "O7": -0.99, "C8": -0.11, "C10": 0.45, "C11": 0.02, "O15": -1.05, "C16": 0.02, "C20": 0.72, "O21": -1.07, "C22": -0.05, "C24": 0.76, "C25": 0.02, "O29": -1.07, "C30": 0.94, "O31": -1.11, "C32": 0.64, "O33": -1.11}, "work_function_eV": {"clean": 5.29, "with_it": 4.24}, "d_band_centre_of_the_bonded_atoms_when_clean_eV": -1.46, "largest_move_of_a_slab_atom_Å": 0.13, "wavenumbers_cm-1": "62i 23 44 49 56 68 76 80 95 98 108 116 162 167 173 186 191 201 213 231 233 246 254 257 262 265 294 303 361 369 376 401 424 438 444 489 501 510 535 542 543 567 592 605 648 653 672 772 782 809 853 924 927 938 984 987 996 1002 1010 1016 1018 1041 1135 1180 1187 1246 1256 1335 1345 1347 1349 1368 1391 1396 1410 1415 1419 1424 1425 1428 1446 1510 1540 1627 1967 2781 2916 2920 2949 2954 2990 3005 3009 3015 3017 3033 3053 3054 3112", "structure_Å": "Ru1 0.00 0.00 2.68; C2 -3.94 -0.56 3.13; H3 -4.94 -0.09 3.18; H4 -3.45 -0.47 4.11; H5 -4.07 -1.62 2.89; C6 -3.08 0.12 2.08; O7 -1.87 -0.58 1.88; C8 -2.96 1.58 2.18; H9 -3.84 2.06 2.61; C10 -1.80 2.43 2.15; C11 -1.87 3.78 2.83; H12 -1.48 3.68 3.86; H13 -1.20 4.52 2.34; H14 -2.89 4.19 2.86; O15 -0.50 1.99 2.05; C16 -1.73 1.62 6.30; H17 -1.94 0.69 6.85; H18 -2.67 1.93 5.83; H19 -1.40 2.39 7.00; C20 -0.70 1.34 5.24; O21 -1.12 0.57 4.29; C22 0.57 1.92 5.33; H23 0.75 2.58 6.17; C24 1.66 1.71 4.45; C25 2.95 2.44 4.66; H26 3.16 3.05 3.77; H27 2.93 3.08 5.55; H28 3.77 1.71 4.75; O29 1.67 0.92 3.44; C30 0.17 -1.67 3.44; O31 0.18 -2.68 4.00; C32 1.95 -0.96 1.71; O33 2.68 -1.67 2.36; Ru(s) -1.29 -0.12 -0.05; Ru(s) 1.45 -0.06 0.12; Ru(s) -3.96 -0.04 0.07; Ru(s) -2.65 2.34 0.06; Ru(s) 0.06 2.29 0.03; Ru(s) 2.83 -2.45 0.03"}}, "notes": ["Ru(acac)2(CO)2* is taken as it lands from the gas, with no full bond from its Ru to the slab. A form with one may be much lower, and may be the one in which it lands on another face.", "Whatever has over nine atoms other than H is in a wider cell than the rest. Each energy is taken against its own cell's clean slab.", "In RPBE the reactant lies above the free molecule at this structure, so that method's rates here mean little."], "run_times": ["a search for a fragment's poses with the learned potential PET-MAD (133 atoms): 1,183 s on 16 vCPUs (AMD EPYC).", "a search for a step's saddles with the learned potential PET-MAD (133 atoms): 1,164 s on 16 vCPUs (AMD EPYC).", "rev-vdW-DF2 search for a saddle and its ends in our DFT code, with the learned potential PET-MAD choosing the steps, 2 runs (133 atoms): 1,561 to 2,455 s each on 16 vCPUs (AMD EPYC).", "rev-vdW-DF2 relaxation of a slab in our DFT code (100 atoms): 82 s on 16 vCPUs (AMD EPYC).", "rev-vdW-DF2 single point on a slab in our DFT code, with a search for lower electronic states, 3 runs (100 to 133 atoms): 43 to 1,062 s each on 16 vCPUs (AMD EPYC).", "r²SCAN+rVV10 single point on a slab in our DFT code, with a search for lower electronic states, 2 runs (100 to 133 atoms): 330 to 512 s each on 16 vCPUs (AMD EPYC).", "optB88-vdW single point on a slab in our DFT code, with a search for lower electronic states, 2 runs (100 to 133 atoms): 94 to 167 s each on 16 vCPUs (AMD EPYC).", "RPBE single point on a slab in our DFT code, with a search for lower electronic states, 2 runs (100 to 133 atoms): 73 to 99 s each on 16 vCPUs (AMD EPYC).", "searches for saddles and their ends with a learned potential, and not DFT (133 atoms): 37 s on one shared H100.", "rev-vdW-DF2 force constants of an adsorbate by finite differences in our DFT code, 6 runs (133 atoms): 1,106 to 1,456 s each on 16 vCPUs (AMD EPYC)."]}